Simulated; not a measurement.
{"film": "amorphous In–Ga–Zn oxide (In:Ga:Zn = 5:1:6)", "defect": "an oxygen vacancy", "method": "Plane-wave PAW DFT in VASP 6.6.1, with the potentials In_d, Ga_d_GW, Zn, O and H, at 450 eV, in a periodic amorphous cell of about 72 metal atoms, made self-consistent at the one k-point (¼, ¼, ¼). Each run begins with a rough one in PBEsol, which in a charged cell gives a BRMIX warning, as it starts from neutral atoms. Every run is a single point at a structure that r²SCAN relaxed in our DFT code, in a cell that a learned potential had quenched. A defect's structure is a minimum from a search about one site. It needn't be the lowest there, nor its charge the stable one. The cell has one defect for about 100 O, and a uniform background cancels any charge. Its O are matched to the perfect film's by the least movement, which also names any vacant site, and a distance from the defect is from the nearest of that site and its H. r²SCAN and LAK are meta-GGAs, and HSE06 is a screened hybrid. A hyperfine coupling, as ESR or ENDOR sees it, is between the cell's one unpaired electron and a nucleus, with the atoms at rest, scalar relativity and no spin–orbit coupling. It has an isotropic (Fermi contact) part and a dipolar one, and its principal values include both. The core's polarisation is included for O, and left out for the metals. The nuclear g-factors are 5.586 for ¹H, −0.758 for ¹⁷O, 1.231 for ¹¹⁵In, 1.344 for ⁶⁹Ga and 0.350 for ⁶⁷Zn, from PySCF's table. An atom's spin is that within its own sphere, so the atoms' spins add up to less than one, and H's small sphere holds only about 37% of a neutral H atom's. The spread is the share of the atoms over which the spin lies, by the participation ratio of their spins' sizes. The pattern's standard deviation is that in field of all the ESR lines together, resolved splittings included, from the couplings of all the cell's In, Ga and H, taken as those isotopes, over all directions, at a g of 2 and in a much greater field. It isn't one line's width, and where one nucleus gives most of it, ESR may see separate lines. In, Ga and Zn count as bonded to O within 2.65, 2.35 and 2.5 Å, and to H within 2.45, 2.2 and 2.25, and H to O within 1.3.", "film's_making": "The film is modelled by 7 cubic, periodic and stoichiometric cells of 162 atoms, with no surface and no hydrogen of their own. A learned potential cooled each from a melt, at 10 K/ps from 1,900 to 700 K, at no pressure. 1 more of this film's cells was dropped for beginning to crystallise. r²SCAN relaxed the cells to zero pressure, though a cube keeps a shear stress of about 1 GPa, and aged them: it put a vacancy (neutral, and +2) or a proton at each O, or a hydride beside each metal atom, relaxed, undid that and relaxed again, and kept any form that was over 0.04 eV lower with no O–O or metal–metal bond. A wider search can still find lower ones. A sputtered or ALD film isn't made so, and its structure may differ.", "known_errors": "Such a form is almost never the stable one, and many sites have none. Of about 2,100, 99% lay over the mean of the two neighbouring charges in HSE06, and a neutral H atom by 1.7 to 3.2 eV. In eight small radicals in r²SCAN, each element's largest principal values were on average within 3% of those of PySCF with all electrons. In another, whose spin lies in a p orbital of O, r²SCAN's isotropic part there was 50% too large, and HSE06's 4%. At a Zn with spin in its d shell, the core's term that is left out can exceed the isotropic coupling. In six defects' cells in r²SCAN, four k-points moved the largest isotropic coupling by at most 3%, though in three the gap closed, so a larger cell, which wasn't tried, might not hold the electron so. LAK's and HSE06's values are at r²SCAN's structure, and would differ at their own. No second code has repeated a film.", "lab_check": "Against the largest principal values at ten nuclei, of interstitial Zn in ZnSe, H in CaF₂, muonium in MgO and the radicals ZnH, GaO and InO, HSE06's median miss was 5%, with eight within 30%, which passes our bars of 15% and three quarters. r²SCAN's was 5%, and LAK's 6%. But the only Ga and In among them, in GaO and InO, were 46 and 68% too small in HSE06, 30 and 44% in r²SCAN, and 10 and 12% in LAK. We found no measured coupling of a vacancy, or in a film.", "series": "Hyperfine couplings: oxygen vacancies in amorphous In–Ga–Zn oxide (In:Ga:Zn = 5:1:6)", "cell": {"name": "cell 1, site 138", "atoms_with_no_defect": "In30 Ga6 Zn36 O90", "side_Å": 12.66, "film's_density_g/cm³": 6.14}, "charge": "+1", "metals_about_the_vacant_site_in_the_perfect_film": "InGaZn", "atoms_within_4_Å_of_the_defect_or_described_below,_by_their_numbers_in_this_cell,_xyz_in_Å": "the vacant site: 0.00 0.00 0.00; Ga 30: 0.15 0.76 -1.62; Zn 37: -1.92 -0.92 0.12; In 14: 1.94 0.38 1.43; O 106: 0.24 0.55 2.56; O 123: 2.36 -1.19 0.21; O 93: -1.28 -2.22 -1.08; O 124: 1.98 1.05 -1.83; O 156: -1.25 0.21 -2.77; O 160: -0.21 2.64 -1.53; O 154: 1.73 2.43 1.24; Zn 38: -0.92 -0.85 3.01; O 84: -2.24 -1.62 1.88; O 105: -3.29 0.21 -0.56; Zn 53: -1.63 -1.77 -2.90; In 21: 3.34 -0.69 -1.62; In 20: 1.58 3.43 -0.59; In 2: -0.13 -3.79 -0.52; O 158: 1.91 -2.03 -2.75; Zn 44: -1.96 3.43 -0.44; Zn 48: -3.10 1.09 -2.25; Zn 46: 2.96 2.29 -3.06; In 1: 2.98 -3.05 0.99", "about_this_form": ["In r²SCAN this form's highest filled level lies over the conduction edge or within 0.6 eV of it, so in a larger cell the band may take its electrons."], "electrons": "one more than O²⁻, OH⁻, H⁻ and H₂ need", "spin's_spread": {"r²SCAN": 0.039, "LAK": 0.038, "HSE06": 0.031}, "atom_with_the_most_spin_in_its_sphere": {"r²SCAN": "Ga 30", "LAK": "Ga 30", "HSE06": "Ga 30"}, "nuclei,_which_are_any_H_and_the_atoms_with_the_most_spin_or_contact_density": [{"nucleus": "⁶⁹Ga of atom 30", "neighbours": "O at 1.87, 1.89 and 1.91 Å; nearest metal Zn at 3.18 Å", "from_the_defect_Å": 1.8, "in_the_perfect_film": "O at 1.81, 1.85, 1.88 and 1.90 Å; nearest metal Zn at 3.08 Å", "moved_from_there_Å": 0.08, "spin_in_s,_p_and_d": {"r²SCAN": "0.117 0.097 0.009", "LAK": "0.122 0.096 0.008", "HSE06": "0.125 0.100 0.012"}, "isotropic_coupling_MHz": {"r²SCAN": 2294, "LAK": 2428, "HSE06": 2420}, "principal_values_MHz": {"r²SCAN": [2230, 2234, 2418], "LAK": [2360, 2362, 2563], "HSE06": [2353, 2356, 2552]}}, {"nucleus": "¹⁷O of atom 156", "neighbours_(and_how_many_O_each_metal_has)": "Ga at 1.89 Å (3 O), Zn at 1.99 Å (4 O), Zn at 2.02 Å (4 O), Zn at 2.11 Å (4 O)", "from_the_defect_Å": 3.04, "in_the_perfect_film": "Ga at 1.88 Å (4 O), Zn at 2.00 Å (4 O), Zn at 2.01 Å (4 O), Zn at 2.18 Å (4 O)", "moved_from_there_Å": 0.1, "spin_in_s,_p_and_d": {"r²SCAN": "0.007 0.056 0.000", "LAK": "0.007 0.060 0.000", "HSE06": "0.008 0.055 0.000"}, "isotropic_coupling_MHz": {"r²SCAN": -67.4, "LAK": -69.2, "HSE06": -72.1}, "principal_values_MHz": {"r²SCAN": [-55.8, -56.1, -90.3], "LAK": [-57.6, -58.0, -92.0], "HSE06": [-60.2, -60.7, -95.3]}}, {"nucleus": "¹⁷O of atom 124", "neighbours_(and_how_many_O_each_metal_has)": "Ga at 1.87 Å (3 O), Zn at 2.00 Å (4 O), In at 2.22 Å (6 O)", "from_the_defect_Å": 2.89, "in_the_perfect_film": "Ga at 1.85 Å (4 O), Zn at 1.98 Å (4 O), In at 2.18 Å (6 O)", "moved_from_there_Å": 0.07, "spin_in_s,_p_and_d": {"r²SCAN": "0.007 0.051 0.000", "LAK": "0.007 0.055 0.000", "HSE06": "0.008 0.051 0.000"}, "isotropic_coupling_MHz": {"r²SCAN": -65.2, "LAK": -66.2, "HSE06": -67.8}, "principal_values_MHz": {"r²SCAN": [-54.7, -55.1, -85.9], "LAK": [-55.7, -56.1, -86.7], "HSE06": [-56.7, -57.5, -89.1]}}, {"nucleus": "⁶⁷Zn of atom 37", "neighbours": "O at 1.88, 1.90 and 1.92 Å; nearest metal Zn at 3.00 Å", "from_the_defect_Å": 2.13, "in_the_perfect_film": "O at 1.95, 1.96, 1.98 and 2.00 Å; nearest metal Zn at 2.96 Å", "moved_from_there_Å": 0.18, "spin_in_s,_p_and_d": {"r²SCAN": "0.004 0.010 0.009", "LAK": "0.002 0.009 0.011", "HSE06": "0.005 0.011 0.008"}, "isotropic_coupling_MHz": {"r²SCAN": 16.9, "LAK": 8.8, "HSE06": 20.6}, "principal_values_MHz": {"r²SCAN": [13.4, 14.3, 23.1], "LAK": [4.8, 5.8, 15.8], "HSE06": [17.1, 17.9, 26.9]}}, {"nucleus": "⁶⁷Zn of atom 46", "neighbours": "O at 1.90, 1.97, 2.00 and 2.17 Å; nearest metal Zn at 2.95 Å", "from_the_defect_Å": 4.84, "in_the_perfect_film": "O at 1.91, 1.97, 1.98 and 2.22 Å; nearest metal Zn at 2.97 Å", "moved_from_there_Å": 0.03, "spin_in_s,_p_and_d": {"r²SCAN": "0.004 0.004 0.002", "LAK": "0.004 0.004 0.002", "HSE06": "0.004 0.004 0.001"}, "isotropic_coupling_MHz": {"r²SCAN": 18.7, "LAK": 17.5, "HSE06": 17.5}, "principal_values_MHz": {"r²SCAN": [17.6, 18.0, 20.7], "LAK": [16.3, 16.6, 19.5], "HSE06": [16.5, 16.8, 19.4]}}, {"nucleus": "¹¹⁵In of atom 1", "neighbours": "O at 2.11, 2.16, 2.18, 2.23, 2.31 and 2.36 Å; nearest metal Zn at 2.95 Å", "from_the_defect_Å": 4.38, "in_the_perfect_film": "O at 2.10, 2.16, 2.17, 2.21, 2.29 and 2.37 Å; nearest metal Zn at 2.91 Å", "moved_from_there_Å": 0.03, "spin_in_s,_p_and_d": {"r²SCAN": "0.002 0.001 0.000", "LAK": "0.002 0.001 0.000", "HSE06": "0.002 0.001 0.000"}, "isotropic_coupling_MHz": {"r²SCAN": 65.1, "LAK": 50.7, "HSE06": 54.7}, "principal_values_MHz": {"r²SCAN": [64.2, 64.4, 66.8], "LAK": [49.7, 49.9, 52.5], "HSE06": [53.8, 54.0, 56.5]}}], "ESR_pattern's_standard_deviation_mT": {"whole": {"r²SCAN": 92.3, "LAK": 97.3, "HSE06": 97.1}, "without_the_nucleus_that_adds_most": {"r²SCAN": 10.8, "LAK": 7.4, "HSE06": 8.8}}, "run_times": ["r²SCAN single point with spin, and hyperfine couplings, in VASP (161 atoms): 1,438 s on 16 vCPUs (Intel Xeon).", "LAK single point with spin, and hyperfine couplings, in VASP (161 atoms): 1,875 s on 16 vCPUs (AMD EPYC).", "HSE06 single point with spin, and hyperfine couplings, in VASP (161 atoms): 4,194 s on 32 vCPUs (AMD EPYC)."]}